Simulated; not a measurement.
{"formula": "TeSe", "space_group": "P1", "property": "large polarons", "method": {"name": "r²SCAN+rVV10, by Fröhlich's model and Feynman's solution of it, from the band masses, the Born charges and the vibrations at Γ, with the response to a field in r²SCAN", "program": "dft", "known_error": "In our tests on six simple semiconductors and halides, the electrons' coupling lay within 20% of the value that follows from measurements in five (listed by Devreese, arXiv:cond-mat/0004497) and was half of it in CuCl (whose measured phonon we took from memory), and holes, edges of d or f bands and compounds of Pb, Bi or Po weren't tested."}, "notes": ["Spin–orbit coupling is left out. Where the edge is made of the p, d or f levels of Te or Se, it can change a mass severalfold, and the other values change with the mass.", "Masses are in electron masses, at the polar phonons' energy from each band edge, and α is the Fröhlich coupling. The model leaves out short-range forces, which can trap a carrier whatever its α.", "Here k is in the reciprocal vectors of the cell that is given.", "The remaining notes are on the crystal's structure and ground state.", "Without spin–orbit coupling, a narrow gap in r²SCAN+rVV10 of a compound of Sb, Te, Hg or Tl can be too wide as well as too narrow.", "With spin–orbit coupling a gap in r²SCAN+rVV10 is usually too narrow, so it needn't be nearer the real one than the gap without."], "caution": "Some of these results are doubtful; see the notes after them.", "values": {"electron_frohlich_coupling": 0.146, "electron_polaron_binding_meV": 2.1, "electron_polaron_mass_m_e": 0.13, "hole_frohlich_coupling": null, "hole_polaron_binding_meV": null, "hole_polaron_mass_m_e": null, "mean_longitudinal_polar_phonon_meV": 15}, "structure": {"cell": {"a": 4.314, "b": 4.361, "c": 10.987, "alpha": 89.07, "beta": 89.46, "gamma": 61.11}, "sites": [["Te", "1a", 0, 0, 0], ["Te", "1a", 0.0043, 0.9924, 0.5149], ["Te", "1a", 0.7362, 0.7229, 0.336], ["Se", "1a", 0.5047, 0.2229, 0.1666], ["Se", "1a", 0.504, 0.23, 0.6816], ["Se", "1a", 0.734, 0.7725, 0.8357]], "relaxed_in": "r²SCAN+rVV10", "starting_structure": "a calculated one from the Materials Project"}, "ground_state": {"method": "r²SCAN+rVV10", "program": "dft", "energy_above_hull_meV_per_atom": 2, "magnetic_order": "none"}, "notes_on_the_results": {"notes": ["ε∞ is 18.43 and ε₀ is 24.1, and 1/ε∞ − 1/ε₀, as a mean over directions, is 0.0131. The longitudinal polar modes that screen most lie between 13 and 16 meV.", "Electrons, at a point near k = (0.32, −0.33, 0): the conductivity mass is 0.12, and α uses ⟨√m⟩² = 0.13. Summed over the polar modes, α is 0.15, and with a mean phonon of 15 meV the length √(ħ/2mω) is 45.6 Å. The polaron is bound by 2.1 meV, and its mass is 0.13.", "Holes, at a point near k = (0.24, −0.35, 0.1): the conductivity mass is 0.24, and α uses ⟨√m⟩² = 0.38. Summed over the polar modes, α is 0.26, and with a mean phonon of 15 meV the length √(ħ/2mω) is 26.0 Å. The polaron is bound by 3.9 meV, and its mass is 0.26. With the band's anisotropy, the coupling is taken to add to the polaron's mass as α = 0.39 would in a round band. By direction and band, the masses run from about 0.090 to 1.6 or more, so one mass stands for them only roughly. None of these numbers for the holes counts as a value, since in r²SCAN+rVV10 another valley, or a flat stretch of the band, lies within 0.05 eV of their edge, and the model leaves that out.", "With so narrow a calculated gap, ε∞ and a light band's mass can be far off, and the polarons' values with them."]}, "run_times": {"this_property": ["r²SCAN+rVV10 finite-difference Γ-point phonons with their ground state (6 atoms, 252 k-points): 15 min on 16 vCPUs (AMD EPYC).", "r²SCAN DFPT permittivity and Born charges with their ground state (6 atoms, 252 k-points, 1,728-point k-mesh for the field's response in a reduced basis): 10 min on 16 vCPUs (AMD EPYC).", "r²SCAN+rVV10 single point with band energies, 4 runs (6 atoms, 140 k-points): from 10 s (bands at 60 k-points) to 38 s (bands at 393 k-points) on 16 vCPUs (AMD EPYC), summing to 78 s.", "r²SCAN+rVV10 single point with band energies, 4 runs (6 atoms, 140 k-points): from 17 s (bands at 1 k-point) to 20 s (bands at 23 k-points) on 4 vCPUs (AMD EPYC), summing to 71 s.", "Together these used 7.3 vCPU-hours."]}}